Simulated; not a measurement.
{"material": "amorphous SiO₂/largely crystalline HfO₂ with an oxide layer of 50% Pm and 50% Sm, at 10.9×10¹⁴ cations/cm²", "family": "thinner and thicker dipole layers between amorphous silica and largely crystalline hafnia", "design": {"dopant": "Pm", "codopant": "Sm", "share": 50, "cations": 12}, "added_cations_1e14_per_cm2": {"Pm": 5.44, "Sm": 5.44}, "method": "Learned potentials made this structure. NEP89 quenched the two films, and PET-MAD relaxed them, and then, with every mass set to 25 u, melted the middle of the stack at 5000 K, held it at 3200 K for 4.5 ps, cooled it to 1400 K in 9 ps and then to 100 K, and relaxed it. r²SCAN in our DFT code at 500 eV (PAW, Γ point, dipole correction) then relaxed it for up to 12 steps, towards 0.12 eV/Å. Atoms tagged 0 stayed where the potentials put them, and those tagged 2 moved as one body. The undoped stacks' and crystalline oxides' values were calculated beforehand in our DFT code, with the same PAW files. A threshold shift is the vacuum step of a blank, which is the same stack with a layer of HfO₂, less this stack's. The learned potential is poor for open 4f shells, so it melted La in place of Pm, and only the DFT relaxation tells the two apart. There Pm is trivalent, with its 4f electrons held in the core, so their levels are left out of the gap. The learned potential is poor for open 4f shells, so it melted Y in place of Sm, and only the DFT relaxation tells the two apart. There Sm is trivalent, with its 4f electrons held in the core, so their levels are left out of the gap. The blank's layer has as many cations as this one. What HSE06 adds to the blank is taken from a blank with eight. No cell was tested for whether bonds still join the silica to the hafnia.", "check_against_measurements": "At this dose the method failed its check. With La, Al and Y, mean shifts from the blank were 0.37 V off, where predicting no shift gives 0.29, though the three came out in the measured order. From the stack with no layer, which wasn't the check's zero, they were 0.20 V off. The measured values were interpolated or scaled from other doses, and the other elements and quantities are unchecked at this one. No measured shift was compared for Pm. No measured shift was compared for Sm.", "limits": "There is no silicon channel, gate metal or fixed charge, and the layer was put at the interface by hand. The potentials have no explicit long-range electrostatics. PET-MAD's energies favour large dipoles more than r²SCAN's do, so it probably exaggerates differences between layers. The slab's free faces can set its gap. The melt's height is fixed by an assumed volume for each oxide, which the added thickness mostly repeats.", "note": "This is one small glass. Its step scatters from glass to glass by 0.6 to 1.2 V, depending on the layer, so only the mean of many is a prediction. A state's shares are as our DFT code divides it among the atoms, and another division would give other shares.", "caution": "Some of these results are doubtful; see the notes after them.", "zero_of_the_shifts": "The blank only adds HfO₂ to HfO₂, which should shift nothing, yet its vacuum step lies 0.41 ± 0.05 V from that of the stack with no layer, for an unknown cause. So the zero of these shifts is unsure by about that much, and those from the blank were mostly more negative than the measured ones.", "threshold_shift_of_all_cells_V": {"mean": -0.766, "standard_error": 0.071, "cells": 128, "mean_from_the_stack_with_no_layer": -0.356}, "r2SCAN": {"vacuum_step_hafnia_less_silica_eV": -0.503, "slab_gap_eV": 4.151, "highest_filled_state_shares": {"O": 0.95, "Si": 0.0, "Hf": 0.05, "Sm": 0.0, "Pm": 0.0}, "lowest_empty_state_shares": {"O": 0.59, "Si": 0.06, "Hf": 0.19, "Sm": 0.07, "Pm": 0.09}, "threshold_shift_V": -1.328, "largest_force_left_eV_per_angstrom": 0.139, "dopants": {"Pm": {"effective_coordination_number": 5.27, "oxygen_bond_angstrom": 2.369, "share_of_its_oxygens_on_Si": 0.32, "share_of_its_oxygens_on_Hf": 0.68}, "Sm": {"effective_coordination_number": 5.14, "oxygen_bond_angstrom": 2.33, "share_of_its_oxygens_on_Si": 0.31, "share_of_its_oxygens_on_Hf": 0.69}}, "Si_O_Si_bridges": 42, "oxygens_on_one_Si": 12, "O_O_bonds": 0}, "structure_from_the_learned_potentials": {"cell_angstrom": [10.5, 10.5, 31.0], "elements": "O Si O Si O O O Si Si Si Si O O O O O O O Si O O O O O O O O Si Si O O O Si Si Si Si O O O O O Si O Si Si O O Si O O O Si Si Si O O Si O O O O O O O O O O Si Si O O Si O O O Hf Hf O O O O Hf Hf O O Hf O O O Hf Hf O Hf O O O O O O Hf Hf Hf O Hf Hf O O O O O O O O O Hf Hf Hf O O O O Hf Hf O O O Hf O O Hf O Hf Hf O Hf O O O O Hf O O O O Sm O Sm Pm O O Pm O O O O Sm O Sm Pm Pm O Sm Pm O O O O O O Sm Pm O O O", "tags": "000111001000100001110011001000101100001100001110000111111100111110111110122111221122221221111121112222111211111111122221222222111121212122122222111111111111111111111111111111", "positions_angstrom": [[5.39, 8.342, 5.907], [2.246, 3.444, 5.991], [2.34, 6.485, 7.975], [1.998, 8.629, 11.831], [9.012, 5.42, 10.566], [6.352, 0.499, 11.842], [1.194, 2.421, 5.273], [0.856, 8.887, 6.49], [7.592, 5.627, 9.821], [4.861, 2.137, 6.606], [2.404, 6.354, 6.346], [0.125, 1.775, 7.598], [0.847, 3.536, 14.41], [1.341, 10.381, 6.052], [5.27, 7.155, 8.223], [6.27, 3.005, 6.618], [5.158, 4.375, 8.466], [3.209, 3.81, 10.036], [0.914, 0.918, 11.017], [7.06, 8.557, 12.761], [3.773, 2.955, 5.698], [7.704, 4.504, 8.501], [0.505, 1.784, 12.335], [3.152, 9.165, 21.084], [3.962, 6.274, 5.977], [1.108, 8.76, 8.087], [2.332, 7.955, 10.337], [6.443, 4.4, 7.47], [5.823, 9.786, 6.521], [7.312, 9.922, 5.932], [7.935, 9.484, 10.423], [1.628, 7.661, 5.751], [6.52, 7.365, 15.899], [7.282, 4.418, 12.568], [0.986, 2.712, 8.579], [5.941, 8.342, 9.078], [6.418, 5.698, 6.478], [5.719, 9.681, 8.15], [1.919, 10.256, 11.499], [0.631, 8.062, 12.475], [4.353, 1.982, 8.157], [0.433, 1.247, 6.095], [5.031, 0.62, 6.047], [8.786, 10.09, 6.485], [1.537, 2.447, 13.441], [5.496, 8.74, 10.601], [3.32, 8.584, 12.831], [1.553, 7.498, 8.989], [9.752, 8.802, 6.222], [9.444, 0.815, 5.633], [1.853, 4.984, 5.656], [2.638, 4.35, 11.471], [0.048, 5.212, 10.143], [6.714, 9.453, 11.48], [6.194, 4.316, 13.771], [3.793, 3.999, 15.152], [6.769, 1.899, 11.068], [5.444, 2.578, 10.478], [0.121, 3.906, 9.226], [8.699, 10.322, 8.1], [7.254, 7.193, 9.449], [6.659, 5.232, 11.196], [3.495, 5.556, 12.019], [0.277, 6.629, 9.418], [1.549, 1.794, 9.803], [2.088, 3.343, 7.59], [1.098, 4.902, 11.327], [8.683, 0.196, 9.64], [4.486, 3.16, 9.301], [7.566, 2.878, 12.079], [7.788, 1.522, 9.865], [5.295, 6.881, 6.621], [0.238, 0.043, 17.227], [7.8, 0.65, 25.722], [7.472, 9.4, 23.909], [2.362, 7.666, 19.976], [9.38, 10.318, 18.689], [0.697, 9.408, 19.964], [10.241, 0.655, 25.672], [4.944, 9.406, 23.713], [2.25, 8.141, 18.065], [4.662, 1.793, 18.655], [1.11, 4.15, 24.198], [2.549, 4.149, 25.724], [4.991, 7.655, 25.671], [8.946, 5.9, 25.298], [9.144, 8.338, 18.052], [7.8, 4.15, 25.727], [2.223, 2.4, 23.91], [7.81, 2.684, 18.044], [7.326, 5.986, 21.654], [7.728, 2.632, 15.887], [8.51, 6.405, 18.464], [0.985, 7.653, 22.007], [2.55, 0.649, 25.724], [6.542, 2.256, 19.728], [8.763, 10.289, 20.641], [0.752, 0.616, 22.012], [7.472, 2.401, 23.911], [3.695, 5.899, 25.299], [3.696, 9.398, 25.298], [6.36, 4.152, 24.199], [10.109, 5.877, 19.484], [0.068, 5.791, 21.496], [9.988, 9.089, 21.643], [2.222, 9.4, 23.91], [3.027, 5.165, 17.738], [4.219, 3.479, 19.87], [8.831, 4.634, 21.62], [2.012, 5.813, 20.48], [9.473, 2.108, 19.184], [6.247, 4.224, 22.081], [2.496, 1.431, 18.942], [4.166, 1.714, 16.741], [5.382, 2.486, 21.512], [1.109, 0.65, 24.198], [8.946, 2.401, 25.3], [10.241, 4.155, 25.668], [10.195, 2.407, 23.714], [8.944, 7.347, 21.513], [7.801, 7.65, 25.723], [1.11, 7.65, 24.196], [8.946, 9.4, 25.298], [2.55, 7.649, 25.722], [10.194, 9.409, 23.712], [10.194, 5.909, 23.713], [2.182, 0.328, 20.66], [7.86, 0.641, 17.649], [4.97, 10.307, 18.991], [2.147, 4.662, 16.018], [2.222, 5.899, 23.909], [5.468, 2.988, 15.45], [6.36, 7.65, 24.198], [6.388, 0.816, 22.081], [6.359, 0.65, 24.197], [1.23, 3.28, 17.064], [7.473, 5.899, 23.912], [10.241, 7.655, 25.669], [4.323, 7.361, 19.476], [3.695, 2.399, 25.3], [4.945, 2.406, 23.715], [4.99, 4.154, 25.671], [4.991, 0.652, 25.67], [4.944, 5.909, 23.714], [4.421, 8.72, 17.603], [6.256, 9.013, 16.022], [9.127, 7.671, 13.346], [1.73, 3.87, 19.363], [0.661, 6.044, 15.722], [2.215, 1.273, 14.353], [0.703, 8.385, 16.34], [8.551, 5.258, 13.14], [2.692, 3.094, 12.496], [5.616, 1.196, 14.564], [6.287, 7.673, 22.074], [3.872, 10.353, 14.217], [6.367, 6.834, 17.447], [5.302, 9.495, 21.296], [9.192, 2.348, 21.559], [9.258, 4.501, 15.278], [3.88, 1.191, 21.251], [1.971, 1.222, 16.68], [5.036, 6.73, 12.887], [7.045, 5.847, 19.71], [9.469, 9.21, 14.741], [10.089, 0.271, 10.374], [5.838, 3.423, 17.528], [8.568, 4.614, 17.555], [7.954, 6.867, 15.303], [5.018, 5.36, 18.698], [7.749, 0.164, 15.341], [5.164, 6.928, 15.116], [0.814, 3.941, 21.883], [2.997, 9.659, 16.009]]}, "structure_after_r2SCAN": {"cell_angstrom": [10.5, 10.5, 31.0], "elements": "O Si O Si O O O Si Si Si Si O O O O O O O Si O O O O O O O O Si Si O O O Si Si Si Si O O O O O Si O Si Si O O Si O O O Si Si Si O O Si O O O O O O O O O O Si Si O O Si O O O Hf Hf O O O O Hf Hf O O Hf O O O Hf Hf O Hf O O O O O O Hf Hf Hf O Hf Hf O O O O O O O O O Hf Hf Hf O O O O Hf Hf O O O Hf O O Hf O Hf Hf O Hf O O O O Hf O O O O Sm O Sm Pm O O Pm O O O O Sm O Sm Pm Pm O Sm Pm O O O O O O Sm Pm O O O", "tags": "000111001000100001110011001000101100001100001110000111111100111110111110122111221122221221111121112222111211111111122221222222111121212122122222111111111111111111111111111111", "positions_angstrom": [[5.39, 8.342, 5.907], [2.246, 3.444, 5.991], [2.34, 6.485, 7.975], [2.039, 8.698, 11.77], [8.986, 5.434, 10.565], [6.389, 0.488, 11.886], [1.194, 2.421, 5.273], [0.856, 8.887, 6.49], [7.586, 5.66, 9.788], [4.861, 2.137, 6.606], [2.404, 6.354, 6.346], [0.125, 1.775, 7.598], [0.486, 3.597, 14.246], [1.341, 10.381, 6.052], [5.27, 7.155, 8.223], [6.27, 3.005, 6.618], [5.158, 4.375, 8.466], [3.189, 3.802, 9.992], [0.923, 0.923, 10.928], [6.992, 8.448, 12.688], [3.773, 2.955, 5.698], [7.704, 4.504, 8.501], [0.352, 1.95, 12.048], [2.729, 9.961, 20.818], [3.962, 6.274, 5.977], [1.108, 8.76, 8.087], [2.339, 8.037, 10.281], [6.443, 4.4, 7.47], [5.823, 9.786, 6.521], [7.312, 9.922, 5.932], [7.943, 9.484, 10.432], [1.628, 7.661, 5.751], [6.24, 7.817, 15.682], [7.067, 4.51, 12.519], [0.986, 2.712, 8.579], [5.941, 8.342, 9.078], [6.418, 5.698, 6.478], [5.719, 9.681, 8.15], [1.983, 10.367, 11.55], [0.66, 8.196, 12.392], [4.353, 1.982, 8.157], [0.433, 1.247, 6.095], [5.031, 0.62, 6.047], [8.786, 10.09, 6.485], [1.285, 2.651, 13.204], [5.484, 8.761, 10.583], [3.376, 8.597, 12.711], [1.553, 7.498, 8.989], [9.752, 8.802, 6.222], [9.444, 0.815, 5.633], [1.853, 4.984, 5.656], [2.635, 4.494, 11.369], [0.012, 5.239, 10.108], [6.721, 9.436, 11.48], [5.768, 4.524, 13.483], [3.275, 4.372, 14.947], [6.771, 1.904, 11.102], [5.442, 2.53, 10.455], [0.121, 3.906, 9.226], [8.699, 10.322, 8.1], [7.277, 7.231, 9.398], [6.59, 5.291, 11.088], [3.502, 5.727, 11.761], [0.247, 6.645, 9.362], [1.607, 1.749, 9.718], [2.088, 3.343, 7.59], [1.078, 5.016, 11.28], [8.714, 0.175, 9.65], [4.483, 3.156, 9.297], [7.442, 2.957, 12.132], [7.874, 1.528, 9.966], [5.295, 6.881, 6.621], [-0.189, 0.697, 16.884], [7.449, 1.386, 25.373], [7.121, 10.136, 23.56], [2.034, 8.348, 19.822], [8.992, 10.917, 18.42], [0.264, 10.184, 19.651], [9.89, 1.391, 25.322], [4.592, 10.142, 23.364], [1.844, 8.792, 17.942], [4.175, 2.426, 18.36], [0.758, 4.886, 23.849], [2.198, 4.884, 25.375], [4.639, 8.39, 25.322], [8.594, 6.636, 24.949], [8.846, 8.952, 17.774], [7.449, 4.886, 25.377], [1.871, 3.136, 23.561], [7.376, 3.167, 17.755], [6.99, 6.688, 21.289], [7.533, 3.037, 15.624], [8.13, 7.011, 17.948], [0.624, 8.342, 21.641], [2.199, 1.385, 25.375], [6.062, 2.943, 19.405], [8.268, 10.84, 20.343], [0.347, 1.37, 21.678], [7.121, 3.137, 23.562], [3.343, 6.635, 24.95], [3.344, 10.134, 24.949], [6.008, 4.887, 23.85], [9.754, 6.499, 19.043], [-0.332, 6.464, 21.037], [9.594, 9.778, 21.317], [1.871, 10.136, 23.56], [2.655, 5.993, 17.337], [3.714, 4.19, 19.498], [8.47, 5.306, 21.368], [1.657, 6.464, 20.211], [9.028, 2.614, 18.884], [5.843, 4.97, 21.705], [2.006, 2.206, 18.591], [3.736, 2.125, 16.44], [4.988, 3.205, 21.184], [0.757, 1.386, 23.849], [8.595, 3.136, 24.95], [9.89, 4.891, 25.319], [9.844, 3.143, 23.365], [8.63, 7.995, 21.139], [7.449, 8.386, 25.374], [0.758, 8.386, 23.847], [8.594, 10.136, 24.949], [2.198, 8.384, 25.373], [9.842, 10.145, 23.363], [9.842, 6.645, 23.364], [1.744, 1.08, 20.306], [7.388, 1.089, 17.382], [4.555, 10.984, 18.683], [1.8, 5.431, 15.697], [1.871, 6.634, 23.56], [5.013, 3.408, 15.165], [6.008, 8.386, 23.849], [6.024, 1.583, 21.758], [6.008, 1.385, 23.848], [0.688, 4.2, 16.756], [7.121, 6.635, 23.563], [9.89, 8.391, 25.32], [3.982, 8.048, 19.355], [3.344, 3.135, 24.951], [4.593, 3.142, 23.366], [4.639, 4.89, 25.322], [4.639, 1.387, 25.321], [4.592, 6.644, 23.365], [4.045, 9.309, 17.349], [5.876, 9.421, 15.41], [9.225, 7.79, 13.461], [1.363, 4.601, 19.009], [0.236, 6.706, 15.172], [1.928, 1.457, 14.076], [0.387, 9.077, 16.213], [8.238, 5.369, 13.228], [2.567, 3.29, 12.442], [5.37, 1.615, 14.374], [5.984, 8.36, 21.752], [3.698, 10.59, 13.967], [5.901, 7.662, 17.28], [4.975, 10.195, 20.922], [8.938, 3.093, 21.21], [9.078, 4.716, 15.269], [3.505, 1.935, 20.785], [1.462, 2.031, 16.238], [5.03, 6.877, 12.692], [6.779, 6.522, 19.344], [9.188, 9.657, 14.555], [10.176, 0.146, 10.277], [5.414, 3.908, 17.145], [8.158, 5.04, 17.348], [7.798, 7.247, 15.631], [4.656, 6.006, 18.495], [7.447, 0.634, 15.138], [5.143, 6.972, 14.879], [0.345, 4.458, 21.146], [2.557, 9.947, 15.696]]}, "notes_on_the_results": {"known_limit": "Where our DFT code holds a lanthanide's 4f shell in the core, it uses pslibrary's PAW files with an added f projector. That projector was set by agreement with VASP, so a repeat in VASP isn't wholly independent. "}, "run_times": ["melt and quench of 2 cells with the learned potential PET-MAD, 64 runs (174 atoms): 3,325 to 5,804 s each on 4 vCPUs (AMD EPYC, Intel Xeon).", "r²SCAN relaxation in our DFT code, 128 runs (174 atoms): 193 to 1,130 s each on 16 vCPUs (AMD EPYC, Intel Xeon).", "HSE06 single point in our DFT code, 4 runs (174 atoms): 570 to 1,102 s each on 16 vCPUs (AMD EPYC, Intel Xeon)."]}